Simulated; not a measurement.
{"formula": "MgIn2N2", "space_group": "R-3m", "property": "elastic stiffness", "method": {"name": "r²SCAN, from the stresses under strains of about 1% with the atoms relaxed, at 0 K", "program": "dft", "known_error": "In our tests of r²SCAN on semiconductors and insulators without moments, the bulk modulus was typically 6% from the measured one (167 crystals), and the shear modulus 4%, mostly too high (57)."}, "notes": ["The constants are the independent ones, in Voigt's notation, with x along a and y in the plane of a and b.", "The first three moduli are a polycrystal's, as Hill's means of Reuss's and Voigt's bounds, and they give the sound speeds and the Debye temperature. The hydrostatic bulk modulus is a single crystal's, in the limit of zero pressure. The minimum conductivity is Cahill's estimate of what vibrations alone would carry in the same solid fully disordered, at high temperature, and isn't the crystal's.", "An elastically stable crystal can still have unstable vibrations."], "structure": {"cell": {"a": 3.305, "c": 23.084}, "sites": [["Mg", "3a", 0, 0, 0], ["In", "6c", 0, 0, 0.4391], ["N", "6c", 0, 0, 0.2769]], "relaxed_in": "r²SCAN", "starting_structure": "a calculated one from the Alexandria database"}, "values": {"bulk_modulus_GPa": 115, "shear_modulus_GPa": 63.1, "young_modulus_GPa": 160, "poisson_ratio": 0.27, "elastically_stable": true, "elastic_constants_GPa": {"C11": 216, "C12": 84.3, "C13": 42.1, "C33": 262, "C44": 45.6, "C14": -4.3}, "density_g_per_cm3": 6.43, "hydrostatic_bulk_modulus_GPa": 115, "bulk_modulus_bounds_GPa": [115, 115], "shear_modulus_bounds_GPa": [59.7, 66.5], "universal_anisotropy_index": 0.57, "bulk_over_shear_modulus": 1.82, "young_moduli_along_x_y_z_GPa": [180, 180, 250], "linear_compressibilities_along_x_y_z_per_TPa": [2.93, 2.93, 2.88], "longitudinal_sound_speed_km_per_s": 5.56, "transverse_sound_speed_km_per_s": 3.13, "mean_sound_speed_km_per_s": 3.48, "debye_temperature_K": 425, "minimum_lattice_thermal_conductivity_W_per_m_K": 1.1}, "ground_state": {"method": "r²SCAN", "program": "dft", "energy_above_hull_meV_per_atom": 12, "magnetic_order": "none"}, "notes_on_the_results": {"notes": ["The remaining notes are on the crystal's structure and ground state.", "At its size, the gap in r²SCAN is typically 20 to 40% too narrow, by our tests, and can be under half the real one."]}, "run_times": {"this_property": ["r²SCAN relaxation in a fixed cell for the elastic constants, 5 runs (5 atoms, 338 k-points): from 5 s (3 steps) to 37 s (4 steps) on 4 vCPUs, summing to 97 s."]}}